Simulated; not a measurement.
{"material": "Pm-3m TiIr₃(100) on Fm-3m LaSe(100)", "family": "joints between two conductors", "design": {"substrate": "LaSe", "film": "TiIr3", "fit": 1}, "method": "One abrupt interface between two stoichiometric slabs in vacuum, at 0 K, with the film strained to the substrate. Indices are on the axes of each space group's standard setting. Each crystal was relaxed beforehand in r²SCAN+rVV10 in VASP. The learned potential PET-MAD ranked its faces and endings, and with D3 chose the arrangement, and but for magnetic metals and some other magnets set the film's thinning and inner displacements and each slab's far face, which DFT holds as they are. r²SCAN+rVV10 in our DFT code (PAW, 480 eV, dipole correction) relaxed up to 6 Å on each side of the interface, and the same atoms of each slab alone, for up to three pairs of endings. The values are those of the pair with the highest work of separation less the cost of its two cuts, which is the potential's less what the bare slabs gain in DFT.", "check_against_measurements": {"summary": "The works were compared with published values for 30 pairs. The 6 pairs of solid elements, whose values rest on estimated surface energies, were 0.27 J/m² off (root mean square), but the 24 of a metal on a carbide, nitride or boride, mostly measured as liquid drops and then raised by 28% (the median by which the solid metals' calculated surface energies exceed their liquids' measured surface tensions), were 1.3 J/m² too high on average, and their differences hardly beat predicting none (1.15 against 1.26 J/m²). The work functions of 41 faces, nearly all of elements, were 0.31 eV off, and 0.11 eV too low on average. Works between other compounds, and the distance, are unchecked. About a fifth of the library was added after this comparison: most of its magnets, ordered alloys and semimetals, every crystal of over 24 atoms, and those with Pr, Nd or a noble gas.", "properties": {"work of separation": {"bar": "missed, with an error in a change of 1.18 J/m², against a bar of 0.45 and 1.44 for predicting no change", "least_change_taken_as_resolved": "1.45 J/m²"}, "contact potential": {"bar": "missed, with an error in a change of 0.41 eV, against a bar of 0.30 and 0.82 for predicting no change", "least_change_taken_as_resolved": "0.45 eV"}}}, "warnings": ["Nothing tests how far the two crystals would react in time, or whether this interface could be grown. Other faces, endings or oxygen contents can give very different values."], "substrate": {"formula": "LaSe", "space_group": "Fm-3m", "lattice_lengths_A": [6.083, 6.083, 6.083], "face": "(100)", "cells_in_the_ending": 1, "outer_planes_before_relaxing": "LaSe, LaSe at 3.0 Å", "on_the_relaxed_bare_face": "each element's outermost atom lies at a depth of 0.0 Å for Se and 0.3 Å for La", "bare_work_function_eV": 2.35}, "film": {"formula": "TiIr3", "space_group": "Pm-3m", "lattice_lengths_A": [3.841, 3.841, 3.841], "face": "(100)", "cells_in_the_ending": 1, "outer_planes_before_relaxing": "Ir₂, TiIr at 1.9 Å", "on_the_relaxed_bare_face": "each element's outermost atom lies at a depth of 0.0 Å for Ir and 1.8 Å for Ti", "note": "The lattice lengths are the unstrained crystal's, and the bare levels the strained film's.", "bare_work_function_eV": 5.15}, "fit": "5 cells of TiIr₃(100) on 4 of LaSe(100), with [02-1] along [011], in 74.0 Å² and 92 atoms; the film is strained by +0.2% and +0.2% in the plane and −0.1% along its normal", "values": {"work_of_separation_J_per_m2": 2.86, "shortest_distance_across_A": 2.68, "contact_potential_eV": 2.8}, "standard_errors": {}, "definitions": {"work_of_separation_J_per_m2": "The energy to part the interface into two relaxed slabs, with the film still strained.", "shortest_distance_across_A": "The shortest distance between an atom of the substrate and one of the film.", "contact_potential_eV": "The film's work function less the substrate's, on the bare faces that join."}, "search": ["the learned potential PET-MAD, with D3's dispersion, relaxed 32 placings of 2 pairs of endings, and has a work of separation of 2.85 J/m² for this one", "LaSe ends, before relaxing and in one cell of its face, in LaSe, LaSe at 3.0 Å", "TiIr₃ ends, before relaxing and in one cell of its face, in Ir₂, TiIr at 1.9 Å"], "other_endings": ["in the same DFT with TiIr₃ ending in TiIr, Ir₂ at 1.9 Å, which ranks 0.46 J/m² behind: contact potential +2.73 eV and work of separation 2.36 J/m², with a bare work function of 5.07 eV for TiIr₃ and Ir–La nearest across (its joined cell's furthest atom, of Ti, moved 0.32 Å)"], "bonding": "shortest distance across 2.68 Å (Ir–La, the film's atom first); contacts within 1.17 times their covalent radii and 0.7 Å of both atoms' shortest: Ir–La 16.2 per nm² at 2.68–3.23 Å, Ir–Se 5.4 per nm² at 2.70–2.71 Å", "structure": {"cell_A": [[8.603, 0.0, 0.0], [0.0, 8.603, 0.0], [0.0, 0.0, 34.56]], "symbols": "La Se La Se La Se La Se La Se La Se La Se La Se La Se La Se La Se La Se La Se La Se La Se La Se Ti Ir Ir Ir Ti Ir Ir Ir Ti Ir Ir Ir Ti Ir Ir Ir Ti Ir Ir Ir Ti Ir Ir Ir Ti Ir Ir Ir Ti Ir Ir Ir Ti Ir Ir Ir Ti Ir Ir Ir Ti Ir Ir Ir Ti Ir Ir Ir Ti Ir Ir Ir Ti Ir Ir Ir Ti Ir Ir Ir", "substrate_atoms": 32, "positions_from_the_learned_potential_A": [[2.15, 2.16, 6.92], [8.6, 0.01, 6.62], [8.6, 0.0, 9.77], [2.15, 2.15, 9.82], [2.14, 2.13, 12.82], [8.58, 8.59, 12.86], [8.47, 0.05, 16.08], [2.12, 2.0, 15.8], [2.15, 6.46, 6.92], [8.6, 4.31, 6.62], [8.6, 4.3, 9.77], [2.15, 6.46, 9.82], [2.16, 6.47, 12.82], [0.02, 4.31, 12.85], [0.14, 4.26, 16.06], [2.18, 6.58, 15.8], [6.45, 2.16, 6.92], [4.3, 0.01, 6.62], [4.3, 0.0, 9.77], [6.45, 2.15, 9.82], [6.47, 2.17, 12.82], [4.33, 0.01, 12.86], [4.43, 8.53, 16.09], [6.48, 2.28, 15.81], [6.45, 6.46, 6.92], [4.3, 4.31, 6.62], [4.3, 4.3, 9.77], [6.45, 6.46, 9.82], [6.44, 6.43, 12.82], [4.28, 4.29, 12.85], [4.16, 4.32, 16.06], [6.43, 6.31, 15.81], [3.02, 2.59, 27.83], [2.16, 0.01, 27.94], [3.88, 0.87, 26.04], [1.3, 1.73, 26.04], [3.02, 2.59, 24.06], [2.16, 0.01, 24.12], [3.89, 0.88, 22.19], [1.3, 1.72, 22.2], [2.99, 2.61, 20.31], [2.16, 0.01, 20.25], [3.9, 0.93, 18.51], [1.37, 1.75, 18.3], [4.74, 7.76, 27.83], [3.88, 5.17, 27.94], [5.6, 6.03, 26.04], [3.02, 6.89, 26.04], [4.74, 7.76, 24.06], [3.88, 5.17, 24.12], [5.6, 6.04, 22.21], [3.02, 6.9, 22.2], [4.72, 7.74, 20.21], [3.92, 5.25, 20.22], [5.63, 6.03, 18.3], [2.95, 6.87, 18.3], [8.18, 0.87, 27.83], [7.33, 6.89, 27.94], [0.44, 7.75, 26.04], [6.46, 0.01, 26.04], [8.18, 0.87, 24.06], [7.32, 6.89, 24.12], [0.43, 7.75, 22.19], [6.46, 0.01, 22.21], [8.2, 0.89, 20.21], [7.27, 6.9, 20.29], [0.42, 7.7, 18.52], [6.46, 0.01, 18.46], [1.3, 6.04, 27.83], [0.44, 3.45, 27.94], [2.16, 4.31, 26.04], [8.18, 5.17, 26.04], [1.3, 6.04, 24.06], [0.44, 3.45, 24.12], [2.16, 4.31, 22.19], [8.18, 5.16, 22.19], [1.33, 6.01, 20.32], [0.4, 3.37, 20.22], [2.16, 4.31, 18.49], [8.2, 5.19, 18.52], [6.46, 4.32, 27.83], [5.6, 1.73, 27.94], [7.32, 2.59, 26.04], [4.74, 3.45, 26.04], [6.46, 4.31, 24.06], [5.6, 1.73, 24.12], [7.33, 2.59, 22.21], [4.74, 3.46, 22.19], [6.46, 4.31, 20.27], [5.65, 1.72, 20.29], [7.3, 2.59, 18.3], [4.73, 3.43, 18.53]], "relaxed_positions_A": [[2.15, 2.16, 6.92], [8.6, 0.01, 6.62], [8.6, 0.0, 9.77], [2.15, 2.15, 9.82], [2.14, 2.13, 12.79], [8.59, 8.59, 12.88], [8.48, 0.04, 16.11], [2.13, 2.02, 15.78], [2.15, 6.46, 6.92], [8.6, 4.31, 6.62], [8.6, 4.3, 9.77], [2.15, 6.46, 9.82], [2.16, 6.48, 12.79], [0.02, 4.32, 12.87], [0.14, 4.29, 16.06], [2.18, 6.58, 15.78], [6.45, 2.16, 6.92], [4.3, 0.01, 6.62], [4.3, 0.0, 9.77], [6.45, 2.15, 9.82], [6.46, 2.17, 12.8], [4.32, 0.01, 12.88], [4.43, 8.56, 16.11], [6.48, 2.28, 15.79], [6.45, 6.46, 6.92], [4.3, 4.31, 6.62], [4.3, 4.3, 9.77], [6.45, 6.46, 9.82], [6.44, 6.43, 12.8], [4.28, 4.29, 12.87], [4.16, 4.31, 16.06], [6.43, 6.32, 15.79], [3.02, 2.6, 27.89], [2.16, 0.01, 27.99], [3.88, 0.87, 26.1], [1.3, 1.73, 26.1], [3.02, 2.59, 24.12], [2.16, 0.01, 24.18], [3.88, 0.87, 22.25], [1.3, 1.73, 22.26], [2.99, 2.62, 20.38], [2.16, 0.01, 20.31], [3.88, 0.93, 18.56], [1.37, 1.76, 18.36], [4.74, 7.76, 27.89], [3.88, 5.17, 27.99], [5.6, 6.03, 26.1], [3.02, 6.89, 26.1], [4.74, 7.76, 24.12], [3.88, 5.17, 24.18], [5.59, 6.03, 22.26], [3.02, 6.9, 22.26], [4.71, 7.73, 20.29], [3.93, 5.24, 20.27], [5.63, 6.05, 18.35], [2.94, 6.87, 18.36], [8.18, 0.87, 27.89], [7.32, 6.89, 27.99], [0.44, 7.75, 26.1], [6.46, 0.01, 26.1], [8.18, 0.87, 24.12], [7.32, 6.89, 24.18], [0.43, 7.75, 22.25], [6.46, 0.01, 22.26], [8.21, 0.89, 20.29], [7.28, 6.91, 20.34], [0.44, 7.7, 18.56], [6.46, 0.01, 18.5], [1.3, 6.04, 27.89], [0.44, 3.45, 27.99], [2.16, 4.31, 26.1], [8.18, 5.17, 26.1], [1.3, 6.04, 24.12], [0.44, 3.45, 24.18], [2.16, 4.31, 22.24], [8.18, 5.17, 22.24], [1.33, 6.0, 20.38], [0.39, 3.39, 20.27], [2.16, 4.31, 18.51], [8.19, 5.18, 18.55], [6.46, 4.32, 27.89], [5.6, 1.73, 27.99], [7.32, 2.59, 26.1], [4.74, 3.45, 26.1], [6.46, 4.31, 24.12], [5.6, 1.73, 24.18], [7.33, 2.59, 22.26], [4.74, 3.46, 22.24], [6.46, 4.31, 20.34], [5.64, 1.72, 20.34], [7.3, 2.58, 18.36], [4.74, 3.44, 18.55]], "largest_force_eV_per_A": 0.019}, "run_times": ["structure search with the learned potential PET-MAD and D3 (92 atoms): 154 s on 16 vCPUs (Intel Xeon).", "r²SCAN+rVV10 relaxation of a slab in our DFT code, 5 runs (32 to 92 atoms): 32 to 166 s each on 16 vCPUs (AMD EPYC, Intel Xeon).", "r²SCAN+rVV10 single point of a slab in our DFT code, 5 runs (32 to 92 atoms): 17 to 216 s each on 16 vCPUs (AMD EPYC)."]}